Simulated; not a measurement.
{"formula": "La2Au2Ga", "space_group": "P4/mbm", "property": "Mössbauer parameters", "of": {"nucleus": "197Au"}, "method": {"name": "r²SCAN", "program": "dft", "known_error": "Those of linear gold(I) were 11 to 38% too small, and those of square-planar gold(III) up to 1.9 mm/s off, most of all where the measured one is near zero."}, "notes": ["Spin–orbit coupling is left out, which can move the gradients at and beside Au. In our tests it moved some heavy elements' by next to nothing, and Bi's in Bi₂Se₃ by over half.", "The line was fitted to shifts from −1.47 to +2.45 mm/s, so one outside that range may be further off."], "values": {"sites": {"Au": {"isomer_shift_mm_per_s": null, "quadrupole_splitting_mm_per_s": 2.71, "Vzz_1e21_V_per_m2": 25.4, "asymmetry": 0.13, "Vzz_axis": "along c"}}}, "structure": {"cell": {"a": 8.016, "c": 4.017}, "sites": [["La", "4g", 0.1773, 0.6773, 0], ["Au", "4h", 0.3733, 0.8733, 0.5], ["Ga", "2b", 0, 0, 0.5]], "relaxed_in": "r²SCAN", "starting_structure": "a calculated one from the Alexandria database"}, "ground_state": {"method": "r²SCAN", "program": "dft", "energy_above_hull_meV_per_atom": 104, "magnetic_order": "none"}, "notes_on_the_results": {"notes": ["The parameters are for atoms at rest. Velocities are for the γ ray of 77.3 keV. The splitting has the sign of eQVzz, for the ground level's tabulated quadrupole moment Q of +547 mb (Stone, IAEA, INDC(NDS)-0833, 2021).", "At Au the isomer shift comes out as +7.18 mm/s.", "By Löwdin's projections in the DFT code, Au's d orbitals hold 9.55 electrons, and dxy + dx²−y² − (dxz + dyz)/2 − dz² is +0.01, with z along the axis of Vzz. These counts move charge from anions to cations, so they compare only between sites with like neighbours, and to about 0.03 electron. A positive imbalance makes Vzz more positive, but uneven p orbitals, which aren't counted, often outweigh it.", "The isomer shift is against a source in Pt, from the density at the nucleus by a straight line that is fitted to the measured shifts of 12 sites. It misses those by nearly a fifth of their range, so the shift isn't given as a value."]}, "run_times": {"this_property": ["r²SCAN single point with electric field gradients (10 atoms, 1,536 k-points): 2.5 min on 4 vCPUs (Intel Xeon).", "r²SCAN single point with electric field gradients on a coarser k-mesh as a check (10 atoms, 704 k-points): 34 s on 4 vCPUs (Intel Xeon).", "r²SCAN single point (10 atoms, 350 k-points): 28 s on 4 vCPUs (AMD EPYC).", "Together these used 14 vCPU-minutes."]}}